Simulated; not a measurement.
{"title": "The residual resistivity of W (bcc) with P on sites of W, 12.0 for each 100 of all its sites", "composition, at.%": {"W": 88.0, "P": 12.0}, "the perfect crystal": "W (bcc), Im-3m (229)", "series": ["The residual resistivity of W (bcc) with P on sites of W", "The residual resistivity of W (bcc) with defects, about 12 for each 100 of all the crystal's sites", "The residual resistivity of metals with P on sites of the host, about 12 for each 100 of all the crystal's sites"], "method": "The Kubo–Greenwood formula, summed by our own script on the levels and velocities of plane-wave PAW DFT in VASP 6.6.1, in r²SCAN, PBEsol and LDA, all on structures that PBEsol relaxed at 400 eV on 2×2×2 k-points. Each method has one self-consistent run on each cell, on 8 other inequivalent k-points, at 400 eV, with a Gaussian smearing of 0.1 eV and the PBE PAW datasets P and W. The runs have no spin, and no moments were tried. A periodic cell conducts perfectly by itself, so each one's conductivity, as a mean over directions, was summed with an added scattering rate η of 0.1 to 0.5 eV (a Lorentzian's half width), and fitted to 1/(ρ + aη) + cη. The result is the cells' mean ρ, and the extrapolation is our own. The atoms are at rest, so it leaves out phonons, as well as grain boundaries, surfaces, spin–orbit coupling and localisation beyond the cell.", "structures found by": "Three supercells of different shapes each had 200 W sites. In each, 24 random W atoms were replaced by P. Each cell was shaken and relaxed on the learned potential PET-MAD, and PBEsol then relaxed its atoms and its cell. The disorder is frozen in, and wasn't annealed. We didn't calculate whether the crystal would hold so much, or would hold it in this form, so a real film may instead have other defects, clusters or a second phase.", "our tests": "We compared about 680 of our results with about 3 defects for each 100 sites, in PBEsol, with the dilute limit by another method and program, which they needn't match exactly. In hosts with ample carriers, about 530 defects with no spin gave a median of 0.99 times that limit, with four fifths between 0.78 and 1.22 times, and all between 0.3 and 2.5. Another 70 weak scatterers, whose limit is under 5 µΩ·cm, gave 0.8 to 2.3 times, and 34 that were run with spin 0.2 to 1.9. In semimetals and other hosts with few carriers, 46 gave 0.1 to 3.3 times. That leaves out the cases that we call unresolved and ten whose guests lay in another place, and no larger amount was compared. The functionals share these errors, so their spread is no bound on them.", "lab check": "This method narrowly passed its lab check on crystals. r²SCAN (or PBEsol, for three with moments) was off by a factor of 1.32 on average, where our limit for passing is 1.35, against the measured residual resistivities of 21 crystals with 2 to 26% of vacancies or solutes. It gave 0.6 to 1.3 times the measured value, but 3.5 times for one nitride whose perfect crystal is unstable. It put in the right order all ten pairs that differ only in amount, and whose measured values differ by over 20%. None had interstitials or exchanged atoms, and none was of NiAl, TiN, Ru, Mo, Rh or Ir.", "doubts": ["Spin–orbit coupling, which these values lack, raised the resistivity of a lone defect of their sort by 45% in our other runs."], "results": {"r²SCAN": {"the residual resistivity, in µΩ·cm": 108, "the same from each cell alone, µΩ·cm": [111, 108, 105], "the same from η of 0.2 to 0.6 eV, µΩ·cm": 108, "the same for the perfect crystal, which should give zero, µΩ·cm": 0.1, "states at the Fermi level, per eV and atom": 0.45, "the perfect crystal's states there": 0.4}, "PBEsol": {"the residual resistivity, in µΩ·cm": 104, "the same from each cell alone, µΩ·cm": [104, 103, 104], "the same from η of 0.2 to 0.6 eV, µΩ·cm": 104, "the same for the perfect crystal, which should give zero, µΩ·cm": 0.1, "states at the Fermi level, per eV and atom": 0.49, "the perfect crystal's states there": 0.44}, "LDA": {"the residual resistivity, in µΩ·cm": 101, "the same from each cell alone, µΩ·cm": [102, 101, 102], "the same from η of 0.2 to 0.6 eV, µΩ·cm": 102, "the same for the perfect crystal, which should give zero, µΩ·cm": 0.1, "states at the Fermi level, per eV and atom": 0.5, "the perfect crystal's states there": 0.45}}, "the methods' range, as % of their mean": 7, "the resistivity over the number of defects for each 100 of all the sites, µΩ·cm": {"r²SCAN": 9.0, "PBEsol": 8.7, "LDA": 8.4}, "each element's rough share of the states at the Fermi level within the atoms' spheres, in r²SCAN, %": {"W": 97, "P": 3}, "the relaxed cells, in PBEsol": {"density, g/cm³": 18.1, "the perfect crystal's density, g/cm³": 19.7, "swelling over the perfect crystal with as many sites, % by volume (unsure by 0.5 points or more)": -2.5, "the largest principal strain of any cell against the perfect crystal, at equal volumes, % (unsure by up to 2 points)": 0.8, "rms move of the atoms from their sites, Å": 0.13, "shortest and typical distance from an atom of the first element to the nearest of the second, Å": {"P–P": [2.69, 3.11], "P–W": [2.38, 2.52], "W–W": [2.56, 2.68]}}, "the first cell": {"vectors, Å": [[-3.054, -6.283, -12.476], [3.16, -12.474, 6.166], [-13.989, -1.47, 4.689]], "atoms, Å": [["P", -1.42, -14.32, -8.14], ["P", -12.46, -12.6, -6.14], ["P", -12.45, -18.46, -0.18], ["P", -9.29, -15.64, -3.18], ["P", -14.01, -13.88, -1.54], ["P", -9.29, -9.32, -6.27], ["P", -15.41, -9.49, -3.32], ["P", -0.04, -12.45, -3.14], ["P", -6.12, -15.58, 3.06], ["P", -0.07, -12.37, 0.07], ["P", -13.95, -7.62, -1.37], ["P", -12.09, -9.58, 0.05], ["P", -3.13, -6.2, -3.2], ["P", -3.06, -12.41, 3.04], ["P", -12.58, -9.02, 3.2], ["P", -10.77, -11.13, 4.5], ["P", -3.19, -6.18, 0.09], ["P", -6.14, -12.48, 6.22], ["P", -9.2, -5.93, 3.25], ["P", -6.12, -6.22, 3.04], ["P", -1.4, -1.49, -1.49], ["P", -9.1, -12.48, 9.13], ["P", -6.26, -9.2, 6.14], ["P", -1.54, -7.73, 4.72], ["W", -9.22, -18.69, -3.2], ["W", -7.71, -17.12, -4.79], ["W", -6.12, -15.6, -6.33], ["W", -6.13, -18.7, -3.23], ["W", -4.52, -17.13, -4.78], ["W", -3.02, -15.5, -6.38], ["W", -1.44, -17.13, -4.77], ["W", -13.93, -14.05, -4.75], ["W", -13.96, -16.98, -1.67], ["W", -12.37, -15.53, -3.2], ["W", -10.87, -14.03, -4.78], ["W", -9.31, -12.43, -6.28], ["W", -7.71, -10.94, -7.83], ["W", -6.15, -9.38, -9.37], ["W", -4.56, -7.77, -10.93], ["W", -10.87, -17.18, -1.67], ["W", -7.76, -14.11, -4.75], ["W", -6.18, -12.49, -6.29], ["W", -4.54, -10.9, -7.78], ["W", -3.03, -9.38, -9.37], ["W", -7.7, -17.13, -1.66], ["W", -6.11, -15.58, -3.2], ["W", -4.57, -14.0, -4.75], ["W", -2.99, -12.42, -6.23], ["W", -1.45, -10.94, -7.78], ["W", -4.56, -17.13, -1.64], ["W", -3.0, -15.56, -3.19], ["W", -1.43, -13.96, -4.69], ["W", 0.12, -15.63, -3.2], ["W", -15.46, -9.33, -6.27], ["W", -13.93, -7.78, -7.82], ["W", -13.9, -10.96, -4.72], ["W", -12.37, -9.33, -6.24], ["W", -10.8, -7.77, -7.79], ["W", -12.41, -12.5, -3.05], ["W", -10.86, -10.91, -4.69], ["W", -7.71, -7.78, -7.81], ["W", -6.16, -6.22, -9.37], ["W", -12.38, -15.51, -0.11], ["W", -10.77, -14.08, -1.66], ["W", -9.28, -12.48, -3.19], ["W", -7.73, -10.9, -4.71], ["W", -6.15, -9.36, -6.26], ["W", -4.61, -7.78, -7.82], ["W", -3.01, -6.25, -9.34], ["W", -10.85, -17.2, 1.46], ["W", -9.26, -15.63, -0.05], ["W", -7.72, -14.05, -1.65], ["W", -6.17, -12.47, -3.18], ["W", -4.58, -10.89, -4.71], ["W", -3.0, -9.27, -6.28], ["W", -7.7, -17.16, 1.52], ["W", -6.13, -15.59, -0.09], ["W", -4.58, -14.01, -1.64], ["W", -3.02, -12.41, -3.14], ["W", -1.44, -10.81, -4.68], ["W", -3.01, -15.56, -0.06], ["W", -1.43, -13.98, -1.62], ["W", 0.08, -15.58, -0.07], ["W", -13.97, -7.8, -4.7], ["W", -12.4, -6.25, -6.26], ["W", -13.92, -10.73, -1.51], ["W", -12.42, -9.32, -3.15], ["W", -10.84, -7.8, -4.68], ["W", -9.3, -6.2, -6.24], ["W", -12.5, -12.62, -0.04], ["W", -10.85, -10.97, -1.55], ["W", -9.31, -9.38, -3.11], ["W", -7.76, -7.82, -4.7], ["W", -6.19, -6.22, -6.23], ["W", -4.61, -4.66, -7.8], ["W", -12.34, -15.6, 3.05], ["W", -10.81, -14.09, 1.5], ["W", -9.28, -12.52, -0.04], ["W", -7.72, -10.92, -1.58], ["W", -6.17, -9.34, -3.13], ["W", -4.62, -7.77, -4.69], ["W", -3.08, -6.22, -6.24], ["W", -9.24, -15.62, 3.05], ["W", -7.68, -14.07, 1.51], ["W", -6.15, -12.48, -0.04], ["W", -4.62, -10.89, -1.59], ["W", -3.05, -9.31, -3.13], ["W", -1.53, -7.7, -4.63], ["W", -4.57, -14.01, 1.51], ["W", -3.03, -12.44, -0.07], ["W", -1.46, -10.84, -1.62], ["W", -13.79, -10.61, 1.59], ["W", -1.44, -13.97, 1.5], ["W", 1.63, -14.02, 1.46], ["W", -15.47, -6.25, -3.03], ["W", -12.43, -6.26, -3.08], ["W", -10.89, -7.83, -1.51], ["W", -9.3, -6.28, -3.1], ["W", -7.75, -4.65, -4.66], ["W", -12.5, -12.6, 3.05], ["W", -10.84, -11.03, 1.59], ["W", -9.29, -9.39, 0.01], ["W", -7.75, -7.8, -1.55], ["W", -6.2, -6.21, -3.11], ["W", -4.62, -4.65, -4.67], ["W", -10.79, -14.05, 4.6], ["W", -9.2, -12.53, 3.08], ["W", -7.72, -10.93, 1.54], ["W", -6.18, -9.33, 0.01], ["W", -4.62, -7.76, -1.56], ["W", -1.56, -4.64, -4.64], ["W", -9.22, -15.55, 6.2], ["W", -7.65, -14.03, 4.63], ["W", -6.12, -12.46, 3.07], ["W", -4.58, -10.89, 1.54], ["W", -3.06, -9.34, -0.02], ["W", -1.63, -7.68, -1.56], ["W", -4.59, -14.02, 4.61], ["W", -1.5, -10.91, 1.52], ["W", 0.03, -9.27, -0.11], ["W", -1.52, -13.97, 4.59], ["W", 0.15, -12.48, 3.09], ["W", -12.35, -12.39, 6.1], ["W", -13.96, -4.62, -1.53], ["W", -14.0, -7.68, 1.6], ["W", -12.43, -6.16, 0.04], ["W", -10.84, -4.68, -1.55], ["W", -10.98, -7.89, 1.55], ["W", -9.32, -6.26, 0.05], ["W", -7.77, -4.67, -1.57], ["W", -6.18, -3.11, -3.1], ["W", -9.32, -9.43, 3.11], ["W", -7.76, -7.79, 1.6], ["W", -6.2, -6.22, -0.02], ["W", -4.59, -4.67, -1.56], ["W", -3.08, -3.04, -3.09], ["W", -10.8, -13.93, 7.76], ["W", -9.29, -12.43, 6.11], ["W", -7.65, -10.91, 4.68], ["W", -6.22, -9.37, 3.11], ["W", -4.63, -7.72, 1.6], ["W", -1.57, -4.67, -1.54], ["W", -7.68, -13.97, 7.7], ["W", -4.62, -10.88, 4.64], ["W", -3.07, -9.26, 3.11], ["W", -1.52, -7.77, 1.52], ["W", -0.03, -6.2, -0.01], ["W", -3.06, -12.43, 6.17], ["W", -1.49, -10.91, 4.57], ["W", 0.04, -9.38, 3.0], ["W", 0.06, -12.44, 6.14], ["W", 1.61, -10.86, 4.61], ["W", -13.99, -4.57, 1.59], ["W", -12.44, -6.16, 3.13], ["W", -10.82, -4.68, 1.62], ["W", -9.28, -3.14, 0.03], ["W", -12.35, -9.3, 6.13], ["W", -10.86, -7.71, 4.62], ["W", -7.72, -4.72, 1.62], ["W", -6.19, -3.1, 0.0], ["W", -10.79, -10.88, 7.73], ["W", -9.32, -9.4, 6.12], ["W", -7.87, -7.6, 4.57], ["W", -4.62, -4.66, 1.56], ["W", -3.07, -3.04, -0.02], ["W", -7.65, -10.8, 7.66], ["W", -4.78, -7.75, 4.65], ["W", -2.99, -6.23, 3.19], ["W", -1.54, -4.66, 1.57], ["W", 0.0, -3.11, -0.01], ["W", 0.06, -6.36, 3.18], ["W", -12.4, -3.08, 3.14], ["W", -12.45, -6.17, 6.24], ["W", -10.8, -4.69, 4.7], ["W", -9.3, -3.04, 3.13], ["W", -7.76, -1.51, 1.54], ["W", -10.76, -10.83, -7.77], ["W", -6.18, -3.06, 3.1], ["W", -4.63, -1.51, 1.54], ["W", -13.77, -20.09, -1.63]]}, "run_times": ["relaxations with the learned potential PET-MAD, and not DFT, 4 runs (200 atoms): 24 to 50 s each on 4 vCPUs (AMD EPYC, Intel Xeon).", "PBEsol relaxation, in VASP, 6 runs (200 atoms): 405 to 4,249 s each on 32 vCPUs (AMD EPYC, Intel Xeon).", "r²SCAN single point with optical matrix elements, in VASP, 6 runs (200 atoms): 2,029 to 2,964 s each on 32 vCPUs (AMD EPYC).", "PBEsol single point with optical matrix elements, in VASP, 6 runs (200 atoms): 1,462 to 2,971 s each on 32 vCPUs (AMD EPYC, Intel Xeon).", "LDA single point with optical matrix elements, in VASP, 6 runs (200 atoms): 1,051 to 2,860 s each on 32 vCPUs (AMD EPYC, Intel Xeon)."]}